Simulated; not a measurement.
{"material": "amorphous Sn₁₄Te₈₆", "family": "selector and phase-change alloys", "design": {"base": "Te", "second": "Sn", "second_percent": 14, "third": null, "third_percent": 0, "fourth": null, "fourth_percent": 0}, "nominal_atomic_percent": {"Sn": 14.0, "Te": 86.0}, "method": "One cell of this glass, which learned potentials quenched from the melt and DFT then relaxed. One cell's values scatter about the glass's. The melts were cooled under a load, which was chosen to bring six trial glasses near their measured densities. So fast a quench leaves more disorder than a real glass has, and the composition may really crystallise or unmix. VASP then calculated the cells in r²SCAN+rVV10 at one k-point, without spin. A cell counts as relaxed if no force is over 0.15 eV/Å. A learned potential proposes how the ions follow a strain or a field, and directions in which it slides are pinned. That can leave one cell's modulus a fifth too high. The moduli are Voigt's averages, an upper bound. Neighbours are counted within 0.4 Å of the sum of their covalent radii but not across four-membered rings, and their means are over the atoms. The mean bond length averages each kind of bond's median. The formation energy is from the elements' crystals and molecules, whose runs had their own cutoff and k-meshes, with no correction. The electrons' responses are plain r²SCAN's. The spectrum is of independent electrons on a finer mesh, with the empty bands raised by HSE06's shift. Tauc's line is fitted where α is 100,000 to 400,000 per cm. The index is at 1550 nm, from that spectrum alone. The index leaves out the defects' absorption, below the Tauc gap or under 0.25 eV in r²SCAN. A nearly gapless cell's index can be a fifth from the others'.", "check_against_measurements": {"summary": "Against measurements on chalcogenide films and glasses, this method's mean error, and its root-mean-square error in a change, were: density 3% low and 4% (32 cases, and 1 with no value); Young's modulus 14% low and 20% (32 cases); index 7% high and 11% (18 cases); dielectric constant κ 4% high and 24% (8 cases, and 2 with no value); Tauc gap 22% low and 29% (27 cases). Over amorphous materials of all sorts, they were 1% high and 2% for 50 bond lengths, and 1% high and 13% for 53 coordination numbers. Between like materials the Tauc gap did no better than predicting no change. There were too few cases to judge dielectric constant κ. No formation energy or thermal conductivity was compared.", "properties": {"density": {"bar": "met", "least_change_taken_as_resolved": "10%"}, "Young's modulus": {"bar": "missed, with an error in a change of 20%, against a bar of 13% and 44% for predicting no change", "least_change_taken_as_resolved": "22%"}, "refractive index": {"bar": "missed, with an error in a change of 11%, against a bar of 3.5% and 22% for predicting no change", "least_change_taken_as_resolved": "13%"}, "mean bond length": {"bar": "missed, with an error in a change of 2.7% among films, against a bar of 2% and 22% for predicting no change", "least_change_taken_as_resolved": "4%"}, "mean coordination number": {"bar": "missed, with an error in a change of 13% (15% among films), against a bar of 10% and 69% for predicting no change", "least_change_taken_as_resolved": "17%"}}, "failed": {"Tauc gap, between like materials": "an error in a change of 29%, against a bar of 9% and 24% for predicting no change"}}, "atoms_in_the_cell": {"Sn": 14, "Te": 86}, "density_g_per_cm3": 5.983, "youngs_modulus_gpa": 23.374, "mean_coordination": 2.7, "mean_bond_length_angstrom": 2.93, "formation_energy_ev_per_atom": 0.035, "refractive_index": 5.148, "bulk_modulus_gpa": 21.529, "shear_modulus_gpa": 8.86, "hse06_gap_between_levels_at_gamma_ev": 0.291, "failures": ["It gave no response to a field. Its gap in r²SCAN is under 0.25 eV, which is too narrow for a finite field."], "structure_from_the_learned_potential": {"cubic_cell_side_angstrom": 15.058, "positions_angstrom": {"Sn": [[14.633, 13.105, 1.927], [1.351, 0.929, 6.867], [14.915, 10.008, 13.75], [11.486, 6.452, 6.368], [10.793, 13.53, 14.199], [5.851, 9.802, 9.762], [2.23, 12.829, 9.521], [7.899, 6.701, 9.042], [1.955, 13.802, 13.054], [2.862, 4.544, 9.544], [13.136, 7.67, 10.714], [9.278, 10.161, 6.93], [13.225, 5.291, 14.611], [9.596, 10.535, 10.951]], "Te": [[8.658, 8.908, 0.547], [5.565, 13.992, 0.371], [10.526, 3.612, 14.823], [14.412, 10.182, 9.462], [11.194, 5.255, 10.985], [5.249, 4.091, 13.216], [10.206, 14.201, 7.195], [8.006, 12.5, 1.786], [2.05, 1.391, 10.793], [13.069, 4.196, 7.522], [14.876, 6.038, 8.693], [11.859, 9.582, 12.84], [6.35, 2.966, 1.904], [15.03, 7.096, 13.007], [13.186, 7.083, 2.372], [7.588, 3.837, 10.596], [4.566, 7.407, 12.88], [14.119, 12.282, 11.324], [0.34, 12.348, 5.118], [6.177, 10.262, 1.202], [4.685, 6.829, 10.058], [7.423, 6.378, 0.436], [8.39, 14.298, 11.008], [11.929, 11.689, 7.492], [2.334, 9.572, 0.605], [13.84, 14.501, 14.457], [1.07, 3.411, 5.483], [10.582, 8.143, 8.726], [4.937, 1.48, 12.292], [12.328, 0.98, 11.122], [4.635, 5.321, 7.251], [11.557, 13.193, 10.693], [10.851, 11.301, 1.429], [13.608, 10.413, 1.543], [2.912, 2.934, 3.509], [14.468, 13.943, 7.274], [6.344, 13.562, 6.067], [15.029, 3.431, 1.075], [5.064, 5.098, 3.77], [8.215, 12.314, 12.962], [7.842, 8.343, 11.607], [9.943, 1.113, 12.661], [9.636, 5.269, 2.228], [6.762, 8.648, 7.08], [7.475, 1.019, 0.056], [2.132, 9.824, 3.464], [8.917, 12.953, 5.036], [14.841, 1.85, 9.173], [4.435, 13.244, 11.509], [4.262, 11.47, 4.069], [1.591, 6.275, 1.406], [3.776, 0.126, 8.001], [5.701, 0.151, 3.922], [12.93, 1.598, 0.928], [13.213, 1.013, 4.431], [2.479, 12.385, 0.572], [12.057, 4.754, 3.786], [9.253, 5.526, 13.175], [14.062, 8.093, 6.68], [3.423, 7.323, 5.65], [13.368, 3.762, 11.968], [9.767, 15.017, 1.654], [0.437, 6.869, 3.966], [11.262, 7.705, 14.749], [3.505, 0.792, 14.66], [2.119, 9.107, 7.329], [2.437, 14.227, 4.542], [8.853, 4.9, 6.509], [2.581, 5.155, 13.007], [11.127, 2.429, 5.516], [10.347, 8.64, 4.509], [1.005, 2.535, 13.157], [7.466, 2.221, 4.465], [3.975, 11.139, 7.862], [9.573, 2.925, 8.735], [11.969, 13.743, 3.369], [5.425, 2.707, 9.191], [4.358, 6.594, 1.545], [6.253, 9.529, 3.918], [1.366, 0.571, 2.399], [12.854, 10.404, 5.166], [7.7, 11.934, 8.993], [8.186, 6.757, 4.327], [1.923, 10.118, 11.24], [4.491, 10.498, 12.497], [7.891, 0.956, 7.541]]}}, "structure_relaxed_by_dft": {"cubic_cell_side_angstrom": 15.193, "positions_angstrom": {"Sn": [[14.593, 13.277, 1.961], [1.359, 0.974, 6.871], [14.834, 10.174, 14.036], [11.648, 6.315, 6.464], [10.767, 13.629, 14.473], [5.917, 9.735, 9.764], [2.296, 12.835, 9.275], [8.55, 6.734, 9.206], [2.092, 13.909, 12.713], [2.474, 4.904, 9.727], [13.39, 7.788, 10.831], [9.256, 10.137, 6.97], [13.237, 5.253, 14.313], [9.662, 10.484, 11.038]], "Te": [[8.959, 8.894, 0.712], [5.612, 14.047, 0.249], [10.71, 3.739, 14.918], [14.79, 10.405, 9.488], [11.391, 5.472, 11.131], [5.159, 4.287, 13.3], [10.456, 14.238, 7.457], [8.17, 12.643, 1.846], [2.144, 1.483, 10.845], [13.072, 3.915, 7.591], [15.038, 5.99, 8.852], [11.897, 9.487, 12.951], [6.267, 3.06, 1.694], [15.165, 7.223, 13.194], [13.267, 7.168, 2.761], [7.573, 4.14, 10.713], [3.961, 7.679, 13.028], [14.28, 12.381, 11.422], [0.326, 12.542, 5.107], [6.542, 10.217, 1.5], [4.344, 7.083, 10.296], [7.578, 6.409, 0.509], [8.401, 14.359, 11.203], [12.089, 11.637, 7.865], [2.433, 9.864, 0.459], [13.71, 14.454, 14.45], [0.907, 3.421, 5.442], [10.936, 8.367, 8.747], [5.003, 1.696, 12.268], [12.35, 0.828, 11.102], [4.281, 5.195, 7.416], [11.693, 13.205, 10.743], [10.914, 11.431, 1.439], [13.788, 10.496, 1.641], [2.754, 2.921, 3.465], [14.604, 14.181, 7.311], [6.484, 13.774, 6.286], [14.927, 3.686, 0.892], [5.174, 5.016, 3.651], [8.347, 12.227, 13.092], [7.791, 8.322, 11.644], [9.949, 1.004, 12.718], [9.769, 5.217, 2.293], [6.875, 8.228, 7.394], [7.542, 0.946, 15.089], [2.166, 10.038, 3.303], [9.097, 13.222, 5.265], [14.939, 1.651, 9.283], [4.583, 13.55, 11.113], [4.28, 11.654, 3.996], [1.554, 6.398, 1.594], [3.852, 0.236, 7.988], [5.869, 0.014, 4.004], [13.048, 1.564, 0.859], [13.211, 1.154, 4.303], [2.582, 12.632, 0.237], [12.251, 4.777, 3.89], [9.321, 5.698, 13.418], [14.215, 8.034, 6.824], [3.387, 7.308, 5.734], [13.523, 3.701, 11.888], [9.788, 0.07, 1.606], [0.503, 6.958, 4.249], [11.71, 7.744, 15.128], [3.611, 0.726, 14.589], [2.101, 9.283, 7.203], [2.384, 14.45, 4.496], [8.996, 4.815, 6.805], [2.427, 5.194, 13.218], [11.222, 2.399, 5.826], [10.42, 8.576, 4.629], [1.011, 2.479, 13.249], [7.519, 2.266, 4.034], [4.183, 11.085, 7.782], [9.737, 3.034, 9.144], [12.001, 13.936, 3.355], [5.641, 2.746, 9.158], [4.283, 6.753, 1.675], [6.224, 9.666, 4.225], [1.255, 0.629, 2.347], [13.046, 10.509, 5.486], [7.727, 11.935, 9.139], [8.337, 6.717, 4.43], [2.106, 10.522, 11.421], [4.818, 10.989, 12.286], [8.105, 0.907, 8.201]]}}, "run_times": ["melt and quench on a learned NEP in LAMMPS, and an anneal on PET-MAD-S 1.6, 6 runs (100 atoms): 621 to 657 s each on 4 vCPUs (Intel Xeon).", "r²SCAN+rVV10 relaxation in VASP, 6 runs (100 atoms): 1,259 to 2,860 s each on 16 vCPUs (AMD EPYC, Intel Xeon).", "a step, with no result, 4 runs: 121 to 174 s each on 16 vCPUs (AMD EPYC, Intel Xeon).", "r²SCAN+rVV10 elastic constants in VASP, 6 runs (100 atoms): 1,539 to 2,951 s each on 16 vCPUs (AMD EPYC, Intel Xeon).", "HSE06 levels in VASP, 4 runs (100 atoms): 274 to 331 s each on 16 vCPUs (AMD EPYC, Intel Xeon).", "r²SCAN optical spectrum in VASP, 4 runs (100 atoms): 547 to 755 s each on 16 vCPUs (AMD EPYC, Intel Xeon)."]}